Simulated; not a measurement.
{"formula": "In3O3N", "space_group": "R-3m", "property": "band gap under pressure", "method": {"name": "r²SCAN, from cells of slightly less and more volume with the shape and atoms relaxed, at 0 K", "program": "dft", "known_error": "In our tests of r²SCAN on nine mostly stiff crystals without moments, the gap's dE/d ln V was on average 1.0 eV from the measured one and its dE/dP 7 meV per GPa, though a soft crystal's error per GPa can be many times that."}, "notes": ["The remaining notes are on the crystal's structure and ground state.", "The gap of an oxide of Zn, Cd, In or tetravalent Sn in r²SCAN is often half the real one."], "caution": "The crystal's structure or ground state is in some doubt; see the notes after the results.", "values": {"gap_slope_with_pressure_meV_per_GPa": 23.8, "gap_slope_with_log_volume_eV": -3.83, "least_direct_gap_slope_with_log_volume_eV": -3.83, "hydrostatic_bulk_modulus_GPa": 161}, "structure": {"cell": {"a": 6.438, "c": 16.04}, "sites": [["In", "3a", 0, 0, 0], ["In", "6c", 0, 0, 0.3642], ["In", "9d", 0.5, 0, 0.5], ["O", "18h", 0.1578, 0.8422, 0.0815], ["N", "6c", 0, 0, 0.2333]], "relaxed_in": "r²SCAN", "starting_structure": "a calculated one from the Materials Project"}, "ground_state": {"method": "r²SCAN", "program": "dft", "energy_above_hull_meV_per_atom": 42, "band_gap_eV": 0.55, "magnetic_order": "none"}, "notes_on_the_results": {"notes": ["With 2% less and more volume (steps of 0.02 in ln V), and the shape and atoms relaxed, the pressure changes by +3.37 and −3.07 GPa, which is a bulk modulus of 161 GPa. Each 1% of volume changes a by 0.34% and c by 0.31%.", "The r²SCAN gap changes by +77 meV when squeezed and by −76 meV when stretched, so dE/d ln V is −3.83 eV and dE/dP is 23.8 meV per GPa.", "The gap stays direct, so the least direct gap has nearly the same slope.", "The remaining notes are on the crystal's structure and ground state.", "Learned potentials relaxed some other structures of this formula and put them higher, and DFT didn't calculate them, so one may still be lower."]}, "run_times": {"this_property": ["r²SCAN relaxation in a fixed cell, 5 runs (14 atoms, 6×6×6 k-mesh): from 7 s (1 step) to 13 s (4 steps) on 16 vCPUs (AMD EPYC), summing to 46 s.", "r²SCAN single point with band energies, 3 runs (14 atoms, 5×5×5 k-mesh): from 9 s (bands at 28 k-points) to 9 s (bands at 30 k-points) on 4 vCPUs (AMD EPYC), summing to 27 s.", "Together these used 14 vCPU-minutes."]}}